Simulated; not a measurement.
{"series": "Guests making the same hops into vacancies of amorphous Ru₇₀Ta₃₀: hop 3, between sites of Ru", "what_changes": "the guest", "about": "These values are gathered from the members' own records, and the series may have further members that aren't given here. A pair of members is compared in the methods that have both. The methods disagree on it if two put it in opposite orders, each by more than any stated margin, and it's otherwise too close to tell if one is within that margin. Signs are counted likewise. A percentage is null where the mean size is within the margin. Agreement between methods doesn't show that they're right.", "quantities": [{"quantity": "the energy of putting the guest on that site, against both elements, in eV", "methods_and_checks": ["Plane-wave PAW DFT, on paths that a learned potential proposed, in cells of 100 to 120 atoms that learned potentials quenched. The other methods are single points on them, and PBEsol's and RPBE's are scaled to their own volumes. This missed its check. In 14 cases in glasses of metals alone, changes between guests in the main method's mean activation over the host's own atom were set against those in measured activation energies of diffusion (Hahn et al., 1987; Dörner and Mehrer, 1991; Sharma et al., 1994; Faupel et al., 2003). They were off by a mean of 0.28 eV, or 99% of their measured size, and 3 of the 6 over 0.3 eV had the right sign. No barrier, binding, substitution energy or vacancy's energy was checked by itself. Sites differ, and one guest's barriers in one host scatter by a median 60% of their mean."], "members": [{"member": "Li", "r²SCAN": 0.82, "PBEsol": 0.77, "RPBE": 0.74}, {"member": "Be", "r²SCAN": -0.37, "PBEsol": -0.41, "RPBE": -0.39}, {"member": "B", "r²SCAN": -0.01, "PBEsol": -0.13, "RPBE": -0.02}, {"member": "Na", "r²SCAN": 3.22, "PBEsol": 3.35, "RPBE": 3.25}, {"member": "Mg", "r²SCAN": 0.9, "PBEsol": 0.92, "RPBE": 0.87}, {"member": "Al", "r²SCAN": -0.91, "PBEsol": -0.86, "RPBE": -0.84}, {"member": "Si", "r²SCAN": -1.39, "PBEsol": -1.56, "RPBE": -1.31}, {"member": "P", "r²SCAN": -1.4, "PBEsol": -1.61, "RPBE": -1.26}, {"member": "K", "r²SCAN": 6.2, "PBEsol": 6.13, "RPBE": 6.29}, {"member": "Ti", "r²SCAN": -0.77, "PBEsol": -0.71, "RPBE": -0.65}, {"member": "V", "r²SCAN": -0.61, "PBEsol": -0.54, "RPBE": -0.53}, {"member": "Cr"}, {"member": "Mn"}, {"member": "Fe"}, {"member": "Co"}, {"member": "Ni"}, {"member": "Cu", "r²SCAN": 0.56, "PBEsol": 0.46, "RPBE": 0.55}, {"member": "Zn", "r²SCAN": 0.24, "PBEsol": 0.19, "RPBE": 0.31}, {"member": "Ga", "r²SCAN": -0.45, "PBEsol": -0.52, "RPBE": -0.34}, {"member": "Ge", "r²SCAN": -0.49, "PBEsol": -0.69, "RPBE": -0.44}, {"member": "Y", "r²SCAN": 1.28, "PBEsol": 1.34, "RPBE": 1.27}, {"member": "Zr", "PBEsol": 0.23, "RPBE": 0.15}, {"member": "Mo", "r²SCAN": 0.23, "PBEsol": 0.19, "RPBE": 0.18}, {"member": "Rh", "r²SCAN": -0.13, "PBEsol": -0.17, "RPBE": -0.13}, {"member": "Pd", "r²SCAN": 0.51, "PBEsol": 0.33, "RPBE": 0.45}, {"member": "Ag", "r²SCAN": 1.93, "PBEsol": 1.71, "RPBE": 1.84}, {"member": "In", "r²SCAN": 1.09, "PBEsol": 1.09, "RPBE": 1.26}, {"member": "Sn", "r²SCAN": 0.57, "PBEsol": 0.54, "RPBE": 0.65}, {"member": "Sb", "r²SCAN": 0.52, "PBEsol": 0.39, "RPBE": 0.57}, {"member": "La", "r²SCAN": 2.39, "PBEsol": 2.34, "RPBE": 2.27}, {"member": "Hf", "r²SCAN": -0.02, "PBEsol": 0.04, "RPBE": 0.04}, {"member": "Ta", "r²SCAN": -0.19, "PBEsol": -0.12, "RPBE": -0.16}, {"member": "W", "r²SCAN": 0.24, "PBEsol": 0.21, "RPBE": 0.19}, {"member": "Re", "r²SCAN": -0.01, "PBEsol": 0.01, "RPBE": -0.01}, {"member": "Ir", "r²SCAN": -0.38, "PBEsol": -0.37, "RPBE": -0.36}, {"member": "Pt", "r²SCAN": -0.2, "PBEsol": -0.25, "RPBE": -0.19}, {"member": "Au", "r²SCAN": 1.18, "PBEsol": 1.01, "RPBE": 1.11}, {"member": "Bi", "r²SCAN": 2.28, "PBEsol": 2.08, "RPBE": 2.25}]}, {"quantity": "the guest's binding to the vacancy, positive where they attract, in eV", "methods_and_checks": ["Plane-wave PAW DFT, on paths that a learned potential proposed, in cells of 100 to 120 atoms that learned potentials quenched. The other methods are single points on them, and PBEsol's and RPBE's are scaled to their own volumes. This missed its check. In 14 cases in glasses of metals alone, changes between guests in the main method's mean activation over the host's own atom were set against those in measured activation energies of diffusion (Hahn et al., 1987; Dörner and Mehrer, 1991; Sharma et al., 1994; Faupel et al., 2003). They were off by a mean of 0.28 eV, or 99% of their measured size, and 3 of the 6 over 0.3 eV had the right sign. No barrier, binding, substitution energy or vacancy's energy was checked by itself. Sites differ, and one guest's barriers in one host scatter by a median 60% of their mean."], "members": [{"member": "Li", "note": "The pair falls from its start with hardly any barrier, so that is no resting place."}, {"member": "Be", "r²SCAN": -0.01, "PBEsol": 0.05, "RPBE": 0.01}, {"member": "B", "note": "Its record lists a doubt.", "r²SCAN": 0.92, "PBEsol": 1.07, "RPBE": 0.9}, {"member": "Na", "note": "The guest's places with and without the vacancy are 1.0 Å apart, so the difference between two sites might count as binding."}, {"member": "Mg", "note": "The pair falls from its start with hardly any barrier, so that is no resting place."}, {"member": "Al", "r²SCAN": 0.13, "PBEsol": 0.16, "RPBE": 0.13}, {"member": "Si", "r²SCAN": 0.16, "PBEsol": 0.19, "RPBE": 0.16}, {"member": "P", "r²SCAN": 0.31, "PBEsol": 0.38, "RPBE": 0.3}, {"member": "K", "note": "Its record lists a doubt.", "r²SCAN": 2.85, "PBEsol": 2.76, "RPBE": 2.78}, {"member": "Ti", "r²SCAN": 0.38, "PBEsol": 0.43, "RPBE": 0.39}, {"member": "V", "r²SCAN": 0.03, "PBEsol": 0.04, "RPBE": 0.04}, {"member": "Cr"}, {"member": "Mn"}, {"member": "Fe"}, {"member": "Co"}, {"member": "Ni"}, {"member": "Cu", "r²SCAN": 0.1, "PBEsol": 0.08, "RPBE": 0.15}, {"member": "Zn", "r²SCAN": 0.23, "PBEsol": 0.22, "RPBE": 0.27}, {"member": "Ga", "r²SCAN": 0.21, "PBEsol": 0.23, "RPBE": 0.23}, {"member": "Ge", "r²SCAN": 0.21, "PBEsol": 0.22, "RPBE": 0.22}, {"member": "Y", "note": "Its record lists a doubt.", "r²SCAN": 2.12, "PBEsol": 2.08, "RPBE": 2.01}, {"member": "Zr", "note": "Its record lists a doubt.", "r²SCAN": 1.48, "PBEsol": 1.46, "RPBE": 1.39}, {"member": "Mo", "note": "Its record lists a doubt.", "r²SCAN": 0.18, "PBEsol": 0.2, "RPBE": 0.15}, {"member": "Rh", "r²SCAN": 0.11, "RPBE": 0.11}, {"member": "Pd", "r²SCAN": 0.37, "PBEsol": 0.18, "RPBE": 0.31}, {"member": "Ag", "note": "The pair falls from its start with hardly any barrier, so that is no resting place."}, {"member": "In", "r²SCAN": 0.81, "PBEsol": 0.88, "RPBE": 0.82}, {"member": "Sn", "note": "Its record lists a doubt.", "r²SCAN": 0.71, "PBEsol": 0.77, "RPBE": 0.71}, {"member": "Sb", "r²SCAN": 0.64, "PBEsol": 0.68, "RPBE": 0.62}, {"member": "La", "note": "Its record lists a doubt.", "r²SCAN": 2.49, "PBEsol": 2.46, "RPBE": 2.36}, {"member": "Hf", "note": "Its record lists a doubt.", "r²SCAN": 1.34, "PBEsol": 1.23, "RPBE": 1.25}, {"member": "Ta", "note": "The pair falls from its start with hardly any barrier, so that is no resting place."}, {"member": "W", "r²SCAN": 0.13, "PBEsol": 0.19, "RPBE": 0.11}, {"member": "Re", "PBEsol": -0.04}, {"member": "Ir", "r²SCAN": 0.02, "PBEsol": 0.03, "RPBE": 0.02}, {"member": "Pt", "r²SCAN": 0.22, "PBEsol": 0.08, "RPBE": 0.17}, {"member": "Au", "note": "The pair falls from its start with hardly any barrier, so that is no resting place."}, {"member": "Bi", "note": "The pair falls from its start with hardly any barrier, so that is no resting place."}]}, {"quantity": "the hop's barrier, in eV", "methods_and_checks": ["Plane-wave PAW DFT, on paths that a learned potential proposed, in cells of 100 to 120 atoms that learned potentials quenched. The other methods are single points on them, and PBEsol's and RPBE's are scaled to their own volumes. This missed its check. In 14 cases in glasses of metals alone, changes between guests in the main method's mean activation over the host's own atom were set against those in measured activation energies of diffusion (Hahn et al., 1987; Dörner and Mehrer, 1991; Sharma et al., 1994; Faupel et al., 2003). They were off by a mean of 0.28 eV, or 99% of their measured size, and 3 of the 6 over 0.3 eV had the right sign. No barrier, binding, substitution energy or vacancy's energy was checked by itself. Sites differ, and one guest's barriers in one host scatter by a median 60% of their mean."], "members": [{"member": "Li", "note": "The guest hardly rests at its start, as its path rises by under 0.05 eV, on the band or in the single points."}, {"member": "Be", "r²SCAN": 0.46, "PBEsol": 0.51, "RPBE": 0.44}, {"member": "B", "note": "Its record lists a doubt.", "r²SCAN": 0.66, "PBEsol": 0.61, "RPBE": 0.6}, {"member": "Na", "note": "Its record lists a doubt.", "r²SCAN": 0.36, "PBEsol": 0.16, "RPBE": 0.25}, {"member": "Mg", "note": "The guest hardly rests at its start, as its path rises by under 0.05 eV, on the band or in the single points."}, {"member": "Al", "r²SCAN": 0.33, "PBEsol": 0.23, "RPBE": 0.23}, {"member": "Si", "r²SCAN": 0.63, "PBEsol": 0.59, "RPBE": 0.56}, {"member": "P", "r²SCAN": 0.52, "PBEsol": 0.52, "RPBE": 0.48}, {"member": "K", "note": "Its record lists a doubt.", "r²SCAN": 0.32, "PBEsol": 0.27, "RPBE": 0.29}, {"member": "Ti", "r²SCAN": 0.2, "PBEsol": 0.15, "RPBE": 0.13}, {"member": "V", "r²SCAN": 0.39, "PBEsol": 0.29, "RPBE": 0.3}, {"member": "Cr"}, {"member": "Mn"}, {"member": "Fe"}, {"member": "Co"}, {"member": "Ni"}, {"member": "Cu", "r²SCAN": 0.32, "PBEsol": 0.26, "RPBE": 0.27}, {"member": "Zn", "r²SCAN": 0.22, "PBEsol": 0.19, "RPBE": 0.15}, {"member": "Ga", "r²SCAN": 0.25, "PBEsol": 0.19, "RPBE": 0.17}, {"member": "Ge", "r²SCAN": 0.31, "PBEsol": 0.22, "RPBE": 0.22}, {"member": "Y", "note": "Its record lists a doubt.", "r²SCAN": 0.48, "PBEsol": 0.22, "RPBE": 0.35}, {"member": "Zr", "note": "Its record lists a doubt.", "r²SCAN": 0.42, "PBEsol": 0.2, "RPBE": 0.28}, {"member": "Mo", "note": "Its record lists a doubt.", "r²SCAN": 0.39, "PBEsol": 0.26, "RPBE": 0.29}, {"member": "Ru", "r²SCAN": 0.7, "PBEsol": 0.56, "RPBE": 0.57}, {"member": "Rh", "r²SCAN": 0.48, "PBEsol": 0.33, "RPBE": 0.37}, {"member": "Pd", "r²SCAN": 0.26, "PBEsol": 0.2, "RPBE": 0.19}, {"member": "Ag", "note": "The guest hardly rests at its start, as its path rises by under 0.05 eV, on the band or in the single points."}, {"member": "In", "r²SCAN": 0.1, "PBEsol": 0.07, "RPBE": 0.04}, {"member": "Sn", "note": "Its record lists a doubt.", "r²SCAN": 0.08, "PBEsol": -0.01, "RPBE": 0.03}, {"member": "Sb", "r²SCAN": 0.13, "RPBE": -0.01}, {"member": "La", "note": "Its record lists a doubt.", "r²SCAN": 0.24, "PBEsol": 0.06, "RPBE": 0.18}, {"member": "Hf", "note": "Its record lists a doubt.", "r²SCAN": 0.33, "PBEsol": 0.13, "RPBE": 0.22}, {"member": "Ta", "note": "The guest hardly rests at its start, as its path rises by under 0.05 eV, on the band or in the single points."}, {"member": "W", "r²SCAN": 0.5, "PBEsol": 0.35, "RPBE": 0.39}, {"member": "Re", "r²SCAN": 0.65, "PBEsol": 0.49, "RPBE": 0.55}, {"member": "Ir", "r²SCAN": 0.6, "PBEsol": 0.48, "RPBE": 0.49}, {"member": "Pt", "r²SCAN": 0.27, "PBEsol": 0.18, "RPBE": 0.22}, {"member": "Au", "note": "The guest hardly rests at its start, as its path rises by under 0.05 eV, on the band or in the single points."}, {"member": "Bi", "note": "The guest hardly rests at its start, as its path rises by under 0.05 eV, on the band or in the single points."}]}, {"quantity": "the energy of forming the vacancy beside the guest and making the hop, over that for the host's own atom, in eV", "methods_and_checks": ["Plane-wave PAW DFT, on paths that a learned potential proposed, in cells of 100 to 120 atoms that learned potentials quenched. The other methods are single points on them, and PBEsol's and RPBE's are scaled to their own volumes. This missed its check. In 14 cases in glasses of metals alone, changes between guests in the main method's mean activation over the host's own atom were set against those in measured activation energies of diffusion (Hahn et al., 1987; Dörner and Mehrer, 1991; Sharma et al., 1994; Faupel et al., 2003). They were off by a mean of 0.28 eV, or 99% of their measured size, and 3 of the 6 over 0.3 eV had the right sign. No barrier, binding, substitution energy or vacancy's energy was checked by itself. Sites differ, and one guest's barriers in one host scatter by a median 60% of their mean."], "members": [{"member": "Li", "note": "The guest hardly rests at its start, as its path rises by under 0.05 eV, on the band or in the single points."}, {"member": "Be", "r²SCAN": -0.22, "PBEsol": -0.1, "RPBE": -0.14}, {"member": "B", "note": "Its record lists a doubt.", "r²SCAN": -0.96, "PBEsol": -1.02, "RPBE": -0.86}, {"member": "Na", "note": "The guest's places with and without the vacancy are 1.0 Å apart, so the difference between two sites might count as binding."}, {"member": "Mg", "note": "The guest hardly rests at its start, as its path rises by under 0.05 eV, on the band or in the single points."}, {"member": "Al", "r²SCAN": -0.49, "PBEsol": -0.49, "RPBE": -0.47}, {"member": "Si", "r²SCAN": -0.23, "PBEsol": -0.16, "RPBE": -0.17}, {"member": "P", "r²SCAN": -0.49, "PBEsol": -0.42, "RPBE": -0.39}, {"member": "K", "note": "Its record lists a doubt.", "r²SCAN": -3.22, "PBEsol": -3.05, "RPBE": -3.05}, {"member": "Ti", "r²SCAN": -0.88, "PBEsol": -0.84, "RPBE": -0.83}, {"member": "V", "r²SCAN": -0.34, "PBEsol": -0.31, "RPBE": -0.31}, {"member": "Cr"}, {"member": "Mn"}, {"member": "Fe"}, {"member": "Co"}, {"member": "Ni"}, {"member": "Cu", "r²SCAN": -0.48, "PBEsol": -0.38, "RPBE": -0.45}, {"member": "Zn", "r²SCAN": -0.71, "PBEsol": -0.59, "RPBE": -0.69}, {"member": "Ga", "r²SCAN": -0.66, "PBEsol": -0.59, "RPBE": -0.64}, {"member": "Ge", "r²SCAN": -0.61, "PBEsol": -0.56, "RPBE": -0.56}, {"member": "Y", "note": "Its record lists a doubt.", "r²SCAN": -2.34, "PBEsol": -2.42, "RPBE": -2.24}, {"member": "Zr", "note": "Its record lists a doubt.", "r²SCAN": -1.75, "PBEsol": -1.82, "RPBE": -1.68}, {"member": "Mo", "note": "Its record lists a doubt.", "r²SCAN": -0.5, "PBEsol": -0.5, "RPBE": -0.44}, {"member": "Rh", "r²SCAN": -0.32, "PBEsol": -0.32, "RPBE": -0.31}, {"member": "Pd", "r²SCAN": -0.81, "PBEsol": -0.54, "RPBE": -0.7}, {"member": "Ag", "note": "The guest hardly rests at its start, as its path rises by under 0.05 eV, on the band or in the single points."}, {"member": "In", "r²SCAN": -1.41, "PBEsol": -1.37, "RPBE": -1.35}, {"member": "Sn", "note": "Its record lists a doubt.", "r²SCAN": -1.33, "PBEsol": -1.34, "RPBE": -1.25}, {"member": "Sb", "r²SCAN": -1.2, "PBEsol": -1.33, "RPBE": -1.21}, {"member": "La", "note": "Its record lists a doubt.", "r²SCAN": -2.95, "PBEsol": -2.96, "RPBE": -2.76}, {"member": "Hf", "note": "Its record lists a doubt.", "r²SCAN": -1.71, "PBEsol": -1.66, "RPBE": -1.61}, {"member": "Ta", "note": "The guest hardly rests at its start, as its path rises by under 0.05 eV, on the band or in the single points."}, {"member": "W", "r²SCAN": -0.33, "PBEsol": -0.39, "RPBE": -0.29}, {"member": "Re", "r²SCAN": 0.04, "PBEsol": -0.03, "RPBE": 0.06}, {"member": "Ir", "r²SCAN": -0.12, "PBEsol": -0.11, "RPBE": -0.1}, {"member": "Pt", "r²SCAN": -0.64, "PBEsol": -0.47, "RPBE": -0.52}, {"member": "Au", "note": "The guest hardly rests at its start, as its path rises by under 0.05 eV, on the band or in the single points."}, {"member": "Bi", "note": "The guest hardly rests at its start, as its path rises by under 0.05 eV, on the band or in the single points."}]}]}